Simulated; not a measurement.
{"formula": "Dy2O3", "space_group": "Ia-3", "property": "pair of antisites", "of": {"defect": "Dy and O on each other's sites", "charge": 0}, "method": {"name": "r²SCAN supercell, relaxed in a fixed cell", "program": "our DFT code", "known_error": "It wasn't checked against measurement; in seven tests a larger cell changed it by up to 0.34 eV, and may change it by more where the two atoms aren't neighbours or leave their sites."}, "notes": ["DFT relaxed at least one pair, and any others may have been relaxed only by a learned potential (PET-OMat).", "Only the neutral defect was calculated, though in a crystal with a gap a charged one may cost less.", "The remaining notes are on the crystal's structure and ground state.", "Dy is calculated as trivalent, with its 4f electrons held in the core, so their moment and levels are left out. Its PAW file is pslibrary's, regenerated with an added f projector that was set by agreement with VASP.", "The gap in r²SCAN is usually too narrow, but the 4f levels that are left out, above all Pr's and Tb's, can really lie inside a wide gap, and make the real one narrower still."], "caution": "The crystal's structure or ground state is in some doubt; see the notes after the results.", "structure": {"cell": {"a": 10.598}, "sites": [["Dy", "8a", 0, 0, 0], ["Dy", "24d", 0.2825, 0, 0.25], ["O", "48e", 0.0986, 0.141, 0.6295]], "relaxed_in": "r²SCAN", "starting_structure": "a calculated one from the Materials Project"}, "values": {"energy_to_exchange_two_nearby_atoms_eV": null}, "ground_state": {"method": "r²SCAN", "program": "our DFT code", "energy_above_hull_meV_per_atom": 0, "magnetic_order_without_4f_moments": "none"}, "notes_on_the_results": {"notes": ["Its energy isn't settled. No pair that was calculated stays exchanged: on relaxing, an atom goes back to its own site, or to another site of its element, or a like atom takes the site that it left.", "The remaining notes are on the crystal's structure and ground state.", "Only estimates put some other structures of this formula higher, so one may still be lower. They rest partly on a stored DFT result in VASP's r²SCAN+rVV10, shifted by a fit to the scale of our DFT code's r²SCAN, and partly on a structure that a learned potential relaxed, and DFT didn't."]}, "run_times": {"this_property": ["The learned potential PET-OMat, relaxations of a supercell with an antisite pair, 2 runs (80 atoms): 49 s (4 defect positions) and 2.4 min (9 defect positions) on 16 vCPUs.", "Our DFT code, r²SCAN relaxation in a fixed cell, 13 runs (80 atoms, 4 k-points): from 16 s (4 steps) to 2.6 min (50 steps) on 16 vCPUs (AMD EPYC), summing to 16 min.", "Our DFT code, r²SCAN single point, 26 runs (80 atoms, 4 k-points, spin-polarised): 21 to 57 s each on 16 vCPUs (AMD EPYC), summing to 14 min.", "Our DFT code, r²SCAN single point, 2 runs (40 atoms): 9 s (2×2×2 k-mesh) and 15 s (54 k-points) on 4 vCPUs (AMD EPYC).", "Together these used 8.7 vCPU-hours.", "Its runs, timed or not, include those on the perfect crystal."]}}